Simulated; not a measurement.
{"film": "Ni", "face": "Ni(111)", "precursor": "NiCp2", "co_reactants": ["O2", "NH3"], "abbreviations": {"CpH": "cyclopentadiene, C5H6", "Cp": "cyclopentadienyl, C5H5"}, "about": "A calculated cycle of thermal atomic layer deposition (ALD), in growth on one face of the film itself, so it says nothing of nucleation on another material. Its values are calculated, and use a measurement only where they say so. The precursor and the process may never have been tried, and volatility wasn't calculated. * marks an adsorbed species, (g) a gas and (s) a solid. Formulas show which atoms are joined, and no multiple bonds.", "caveat": "In rev-vdW-DF2's tests of this slab with Cl, CO and an adatom, a finer k-mesh than the energies' moved an energy of adsorption by up to 0.01 eV (0.8%), a wider cell (where the site was the same) by 0.007 eV (0.4%), and more held layers by 0.01 eV (0.6%), where the percentages are of those energies' mean size. r²SCAN+rVV10 makes the clean slab a stronger magnet than rev-vdW-DF2 does (0.81 μB an atom against 0.65), and can stand apart on it: counted from CH₄ and H₂, it puts a C atom 0.48 eV higher, against at most 0.13 on the pure metals without spin.", "series": ["Thermal ALD on Ni(111) with O2 and then NH3, in which the metal's precursor changes", "Thermal ALD on Ni(111) from NiCp2, in which the co-reactant changes", "Thermal ALD from NiCp2 and O2 and then NH3, in which the film or its face changes"], "conditions": "NiCp2 at 10 Pa for 2 s, then O2 at 100 Pa for 10 s, then NH3 at 100 Pa for 10 s, each followed by 5 s in vacuum.", "method": {"slab": "The slab was cut from the crystal at rev-vdW-DF2's lattice (a = 3.497 Å), and is 6.1 Å thick, with its lowest 50% of atoms held. It's a magnet in rev-vdW-DF2, with up to 0.7 μB on an atom, and the learned potentials that proposed its structures take no spin.", "dft": "Plane-wave PAW DFT in our DFT code. Each adsorbed fragment and each step was calculated alone on a slab about 11 to 14 Å wide. Learned potentials proposed poses and paths, and rev-vdW-DF2 gave the structures and the adsorbates' harmonic vibrations. r²SCAN+rVV10, optB88-vdW and RPBE are single points on those. optB88-vdW is close kin to rev-vdW-DF2, so their agreement shows little. RPBE has no dispersion, and can leave a molecule unbound on those structures, which acts as a false barrier to its landing, so its kinetics means little for bulky precursors.", "network": "The steps were listed by rule: the loss of each ligand, the scissions of small fragments, chosen transfers of H and of ligands, and the ways to volatile products. A step outside that list may be faster. A metal complex or silane that any of our cycles doses is taken only in the pose in which it lands, even where a step makes it on the face. Some have a form that is lower by 0.2 to about 2 eV, so such a step can be far too slow. A larger ligand breaks down only by the one or two routes that a rough search with the learned potential PET-MAD found easiest, and takes H in one order. That choice matters: for one Ru precursor, adding other cycles' carbon fragments cut the growth 7 to 600 times, and the precursor's own deposition thousands of times.", "rates": "Harmonic transition-state theory, on the adsorbates' own modes less a saddle's lowest, with those under 50 cm⁻¹ raised to that, and ideal gases with their full entropy. There's no tunnelling, and equivalent paths count once. Diffusion and a molecule's landing in its adsorbed state are assumed to have no barrier. An atom joins or leaves a solid, with no barrier, as a bare adatom. On a flat face a lone one usually lies well above the solid, so the last ligand may leave more easily at a real step or island. A metal atom can also do so with one of the face's O, as at a kink, and in a further run with one halogen. Either can give etching, which may or may not be real. Where DFT's layers of a compound film's own elements, or of Al or Zn, gather into islands, atoms also pass straight between those and the solids, which can speed etching as well as growth, though a step's values are a lone adatom's. Other atoms first have to leave theirs.", "simulation": "Our own mean-field rate equations, with 15 sites a nm² and nothing fitted to measurements, ran from the clean face for up to 100 cycles. Residues can go on building up for thousands, so even a growth that isn't marked as still changing may later fall, or stop. By-products never return, one with a metal, Si or B but no C or H leaves no faster than its vapour pressure in that functional allows (where it isn't also a reactant, and the calculated solids and 100 Pa of O2 can make it up; RPBE's is often many powers of ten above the others', and can give false etching), and the face keeps its structure. In a cycle, residues stay on top and block the face, and a solid that their chemical potentials favour is only noted. The precursor was also run by itself, on the steps that all its cycles on this face share, and once more with its metal's carbides, nitrides, oxides and phosphides free to grow and one atomic layer of the film within reach. Any carbon of its own can also become graphite, with no barrier, in a third such run, and in no other. In those three its own O, and its N except on a nitride, are crowded as its other fragments are. No other solid has a surface of its own, so the model can miss the growth of an oxide that ends a real window. The cycles ended sooner only where they repeated exactly, or were very slow to integrate. Any others are marked as still changing if their deposit varied by over 5% plus 0.005 atoms a nm² in the last 30, unless they swing. A swing's mean can depend on the time steps. Bare foreign adatoms that are under 1e-20 a site name no solid, unless the face also holds islands of them, or bare carbon chains.", "crowding": "A fragment's binding weakens as in DFT's layers of it, or of one with the same two or more atoms other than H, and steeply beyond the densest, which a small cell can make too sharp for a large ligand. Any other, and NH3, is raised by the layer's spreading pressure times its van der Waals footprint, and if it's volatile by at most its binding. Any attraction in DFT's layers is left out, unless single atoms gather into islands. A gas with a calculated vapour pressure counts as volatile above 1e-4 Pa, a sharp switch that can itself start or stop the growth. Only this cycle's own layers lend their curves, so another cycle on this face may crowd the same fragment differently. A molecule that may lie on top of the layer takes almost no room, so one that evaporates slowly can pile up past a layer. A metal complex's saddle is raised as its reactants are, and any other by the mean of its two sides. There are no hydrogen bonds between unlike species, so NH3 and H2O are hindered too much. In 5678 of our rev-vdW-DF2 calculations of a fragment or a saddle in a layer of another, made after this rule was chosen, the mean rise was 0.52 eV, and 0.80 eV by this rule, whose mean error was 0.50 eV (77% of the rises' mean size). 40% of those layers were of O, CO, Cl or F, and 75% on pure metals. A full layer can jam, since a step's products need their whole size in it, which can give a false lack of growth. Growth can be very sensitive to those sizes: making one residue 7% smaller cut one cycle's a hundredfold, and giving fragments that differ only in H their own sizes, in place of one, moved some onsets by over 200 K, in several functionals alike. The model also assumes that H crowds only H, that bare metal atoms crowd only each other, that a co-reactant's own O, N, halogen, Si, B, Al or Zn species crowd only each other (but for O beside a halide or oxide precursor), and that all the rest crowd each other. In DFT's layers those groups do crowd each other. The assumption stands in for a real layer's defects and for reactions on top of it, so the groups' amounts can add up to more than a real face holds. One further run has a single group. Where a layer was calculated in two cells, and its lone fragment binds more strongly in the wider one than in the narrower, that gain is left out, as is any smaller repulsion."}, "checks_against_measurements": ["This model missed our pass mark against published processes (70% of each outcome right, and temperatures within 50 K, better than guessing their median and 75% in order). So did an earlier version, whose cases guided its changes. It ran at its own doses, on flat faces, and is fitted to no case, but wasn't built blind to any. Growth counted, self-limited or not, at any temperature that the paper tried, unless one foreign solid stayed favoured. The figures are rev-vdW-DF2's. Its new cases are too few for a pass. Of 6 processes that grew the metal, it grew it in 3, but all of those are just old cases with one more dose. In 6 that grew an oxide or a nitride, it grew no metal, but nothing else either. For 7 precursors, its temperatures of decomposition were a mean 219 K from the published ones (42% of the absolute temperature; +162 K with its sign), or 120 K (23%; +40 K) if their carbon can become graphite, against 85 K for guessing their median. Many of the published ones are only upper bounds, and one is disputed. On the old cases, which are no test of the changes, it grew the metal in 19 of the 24 that did (RPBE in 4, and rev-vdW-DF2 in 2 if every adsorbate crowds every other), and wrongly in 3 of the 11 that didn't. It was off by 78 K (16%; +58 K) in 18 lowest reported temperatures of growth, against 47 K for guessing, and by 267 K (50%; +255 K) in 8 of decomposition, or 126 K (24%; +37 K) with graphite, against 86 K. Temperatures outside 50 to 650 °C count as those ends, and without graphite 9 of the 15 precursors didn't decompose below 650 °C. Most of the processes that grew the metal burn the ligands of Ru, Rh or Ir, and none confirms the model's growth from a chloride, or of a silicide or an aluminide.", "The model also missed our pass mark on published processes for Co, Cu, Ni, Pt, W and four nitrides, with no silicide or aluminide among them. They were listed beforehand, but the model was then changed after runs on closely related cycles, and a few weren't calculated. In rev-vdW-DF2 it grew the metal in 13 of 15 that did (7 if every adsorbate crowds every other, and 4 in RPBE), though two of those were only a Cu precursor's own decomposition. The count stayed at 13 until more of nitrogen's steps were added, which made it 14, but that came after these results had been seen, so the gain is no test. It grew the metal in just 2 of 12 more that had been set aside as poorer tests. It grew a conducting nitride in 2 of 10 that did, and only from 450 °C. Of 28 that gave an oxide, another nitride or nothing, it wrongly grew the conductor in 11 (4 with that crowding), and nothing in 14. With O₂ or O₃ as the only co-reactant, all 12 processes of Co, Cu, Ni and W really gave oxides, but it gave the metal in 7. It was off by a mean 122 K (23% of the absolute temperature; +89 K with its sign) in 11 lowest reported temperatures of growth, most of all on the nitrides, against 79 K for guessing their median. In 11 temperatures of decomposition, many only bounds and none on Cu or Ni, it was off by 264 K (51%; +264 K), or 135 K (26%; +84 K) with graphite, against 66 K. Those figures count as 650 °C the 2 that didn't grow below that, and the 7 that didn't decompose (1 with graphite).", "Against the tabulated enthalpies of 26 whole reactions of 12 precursors (halides, carbonyls and RuO₄), for each molecule of precursor, the mean absolute error was 1.57 eV (47% of the mean size) in rev-vdW-DF2, 1.59 (47%) in r²SCAN+rVV10, 1.94 (57%) in optB88-vdW and 1.76 (52%) in RPBE. Every one was too far uphill in every method, so the methods' spread doesn't show this error. VASP repeated three of them in all but RPBE, and was a further 0.05 to 0.36 eV uphill (2% to 13% of the error). In rev-vdW-DF2, 93 differences between them of over 0.3 eV (5.1 on average) were 15% off, and 95% had the right sign. So rev-vdW-DF2 missed our pass mark (0.5 eV and 15%). For 3 that burn two precursors' ligands, the mean absolute error was 5.53 eV (8.9% of the mean size) in rev-vdW-DF2, 4.46 (7.1%) in r²SCAN+rVV10, 5.67 (9.1%) in optB88-vdW and 4.88 (7.8%) in RPBE. So rev-vdW-DF2 missed our pass mark (the same).", "Against 15 barriers of small molecules on Ru, Rh, Ir and NiAl, derived from measurements (three are those of functionals that match molecular beams, one of them RPBE), the mean absolute error was 0.41 eV (46% of the mean size) in rev-vdW-DF2, 0.50 (55%) in r²SCAN+rVV10, 0.35 (39%) in optB88-vdW and 0.16 (18%) in RPBE. On average rev-vdW-DF2 put the 7 from the gas 0.56 eV (77%) too low, the 5 splittings on the surface 0.29 eV (31%) too low and the 3 recombinations 0.28 eV (22%) too high. In rev-vdW-DF2, 29 differences between them of over 0.2 eV (0.87 on average) were 58% off, and 86% had the right sign. So rev-vdW-DF2 missed our pass mark (0.2 eV and 25%, with differences under 50% off and 85% right in sign). RPBE met it. Trends between faces are barely tested. No measured case had a halogen, a precursor or a large ligand, or was on Mo or a silicide.", "Against 9 binding energies of H, O and small molecules on Ru, Rh and Ir, derived from measurements, the mean absolute error was 0.33 eV (29% of the mean size) in rev-vdW-DF2, 0.49 (43%) in r²SCAN+rVV10, 0.33 (29%) in optB88-vdW and 0.29 (25%) in RPBE. In rev-vdW-DF2, all of them were too strong. RPBE's error is mostly that of NH₃ and two alkanes, which it binds too weakly or not at all. In rev-vdW-DF2, 7 differences between them of over 0.2 eV (0.61 on average) were 25% off, and 100% had the right sign. So rev-vdW-DF2 missed our pass mark (0.2 eV and 25%, with differences under 50% off and 85% right in sign). Trends between faces are barely tested. No measured case had a halogen, a precursor or a large ligand, or was on Mo or a compound."], "this_network": {"fragments": 94, "steps": {"with a saddle": 161, "with no saddle on their lowest proposed path": 1, "with an estimated top": 4}, "layers": 18}, "how_steps_are_given": "Each functional's list is the reaction energy and the barrier (electronic, in eV), and log10 of the rate constant per second at 200, 300 and 400 °C. All are for the bare face, and count from reactants that lie apart, so crowding changes them. A rate is the constant times each reactant's coverage, and a landing's is for one site at its dose's pressure. The bonds and the prefactor are rev-vdW-DF2's, and the prefactor goes with the electronic barrier at 300 °C. The lists of fastest steps rank only scissions, chosen transfers and desorption, and not additions or most other reverse steps, which may be faster.", "cycle": {"simulation": "rev-vdW-DF2's at 300 °C", "outcome": "self-limited growth", "its last cycle's balance for each Ni atom, to two figures, without traces but with side reactions, which an endless supply of gas can make huge": "NiCp2(g) + 10 O2(g) → Ni(s) + 8.4 CO2(g) + 1.4 CO(g) + 3.1 H2(g) + 1.8 H2O(g)", "route": "One closed route along that cycle's net flows, for one unit of Ni. Others run beside it, so its net reaction needn't be the balance. On balance this route takes up no NH3.", "net": {"reaction": "NiCp2(g) + 43/4 O2(g) → Ni(s) + 10 CO2(g) + 7/2 H2(g) + 3/2 H2O(g)", "electronic energy, and free energy at 200, 300 and 400 °C with each gas at 1 bar, in eV": {"rev-vdW-DF2": [-45.22, -47.0, -47.32, -47.65], "r²SCAN+rVV10": [-44.22, -46.0, -46.32, -46.65], "optB88-vdW": [-45.43, -47.2, -47.52, -47.85], "RPBE": [-44.52, -46.3, -46.61, -46.95]}, "agreement": "The functionals agree on the sign at 300 °C, where they differ by up to 1.20 eV, or 3% of its mean size.", "by_other_methods": {"about": "Enthalpy at 298 K, partly from measurement. The gases and the solid's free atoms are in each method, in Gaussians, with rev-vdW-DF2's vibrations. The atoms condense by their elements' measured enthalpies of sublimation (CRC Handbook, 2000), and a compound forms from its elements in rev-vdW-DF2. It has no spin–orbit coupling, whose lowering of a heavy atom would put deposition further downhill. No rate or simulation uses it. Against the tabulated enthalpies of 12 reductions of gaseous halides and oxides by H₂, the mean absolute error was 0.46 eV (20% of the mean size) in ωB97M-V, 0.55 (23%) in ωB97M(2) and 0.35 (15%) in CCSD(T). So ωB97M-V missed our pass mark (0.5 eV and 15%). On the 26 reactions by which the slabs' methods were checked, the mean absolute error was 0.72 eV (21% of the mean size) in ωB97M-V, 0.85 (25%) in ωB97M(2) and 0.32 (9.4%) in CCSD(T). On the 3 that burn ligands, the mean absolute error was 1.68 eV (2.7% of the mean size) in ωB97M-V, 1.68 (2.7%) in ωB97M(2) and 0.32 (2.1%) in CCSD(T) (on the 1 that gave a value). No scored case had Rh or Ir. The double hybrid ωB97M(2) can break down on Ni and Co complexes: it gives 4.0 eV for Ni(CO)4 → Ni + 4 CO, over twice CCSD(T)'s 1.9. No scored case had Co.", "enthalpy_at_25_°C_eV": {"CCSD(T)": -47.14, "ωB97M-V": -46.9, "ωB97M(2)": -46.39}}}, "doses": [{"dose": "NiCp2", "sum": "NiCp2(g) + 4 O* → Ni(s) + CCHCCHC* + 2 CO2(g) + CCHC* + 7/2 H2(g)", "steps": [{"step": "NiCp2(g) → NiCp2*", "rev-vdW-DF2": [-1.74, 0.0, 3.8, 3.7, 3.7], "r²SCAN+rVV10": [-1.64, 0.0, 3.8, 3.7, 3.7], "optB88-vdW": [-1.64, 0.0, 3.8, 3.7, 3.7], "RPBE": [0.05, 0.05, -1.2, -1.0, -0.8]}, {"step": "NiCp2* + O* → Ni(Cp)* + cyclo[CH(O)CHCHCHCH]*", "note": "Its top isn't a converged saddle, but is held where a learned potential's was.", "rev-vdW-DF2": [-0.73, 0.3, 9.1, 9.6, 10.0], "r²SCAN+rVV10": [-0.73, 0.3, 9.2, 9.7, 10.1], "optB88-vdW": [-0.79, 0.28, 9.3, 9.8, 10.2], "RPBE": [-0.46, 0.3, 9.1, 9.7, 10.1], "log10_prefactor": 12.3}, {"step": "Ni(Cp)* → Ni* + (Cp)*", "rev-vdW-DF2": [0.13, 0.41, 8.2, 8.8, 9.2], "r²SCAN+rVV10": [0.18, 0.49, 7.2, 8.0, 8.6], "optB88-vdW": [0.22, 0.5, 7.1, 7.9, 8.5], "RPBE": [0.79, 1.14, 0.3, 2.3, 3.7], "bonds_at_the_saddle": "Ni–C 2.63 Å", "log10_prefactor": 12.3}, {"step": "cyclo[CH(O)CHCHCHCH]* → CHCHCHCHCHO*", "rev-vdW-DF2": [-0.24, 0.56, 8.2, 9.1, 9.8], "r²SCAN+rVV10": [-0.34, 0.51, 8.7, 9.5, 10.1], "optB88-vdW": [-0.19, 0.66, 7.1, 8.2, 9.0], "RPBE": [-0.14, 0.69, 6.8, 8.0, 8.8], "bonds_at_the_saddle": "C–C 1.99 Å", "log10_prefactor": 14.1}, {"step": "CHCHCHCHCHO* → CCHCHCHCHO* + H*", "rev-vdW-DF2": [-0.03, 0.63, 8.0, 9.0, 9.8], "r²SCAN+rVV10": [0.07, 0.76, 6.7, 7.9, 8.8], "optB88-vdW": [-0.01, 0.66, 7.7, 8.8, 9.6], "RPBE": [0.02, 0.63, 8.0, 9.0, 9.7], "bonds_at_the_saddle": "C–H 1.71 Å", "log10_prefactor": 14.6}, {"step": "(Cp)* → CHCHCHCHCH*", "rev-vdW-DF2": [0.52, 0.9, 3.6, 5.2, 6.3], "r²SCAN+rVV10": [0.49, 0.91, 3.6, 5.1, 6.3], "optB88-vdW": [0.61, 0.97, 2.9, 4.6, 5.8], "RPBE": [0.7, 1.02, 2.4, 4.2, 5.4], "bonds_at_the_saddle": "C–C 2.04 Å", "log10_prefactor": 13.2}, {"step": "CCHCHCHCHO* → CCHCHCHCO* + H*", "rev-vdW-DF2": [-0.3, 0.63, 8.1, 9.0, 9.7], "r²SCAN+rVV10": [-0.2, 0.67, 7.6, 8.7, 9.4], "optB88-vdW": [-0.2, 0.71, 7.2, 8.3, 9.1], "RPBE": [-0.3, 0.63, 8.0, 9.0, 9.7], "bonds_at_the_saddle": "C–H 1.70 Å", "log10_prefactor": 14.6}, {"step": "CCHCHCHCO* → CHCHCHC* + CO*", "rev-vdW-DF2": [-0.65, 0.47, 8.7, 9.5, 10.1], "r²SCAN+rVV10": [-0.56, 0.55, 7.8, 8.8, 9.5], "optB88-vdW": [-0.62, 0.49, 8.5, 9.4, 10.0], "RPBE": [-0.74, 0.42, 9.3, 10.0, 10.5], "bonds_at_the_saddle": "C–C 1.85 Å", "log10_prefactor": 13.7}, {"step": "CHCHCHCHCH* → CHCHCCHCH* + H*", "rev-vdW-DF2": [-0.2, 0.35, 10.6, 11.0, 11.4], "r²SCAN+rVV10": [-0.29, 0.24, 11.8, 12.1, 12.2], "optB88-vdW": [-0.19, 0.39, 10.2, 10.7, 11.1], "RPBE": [-0.16, 0.39, 10.1, 10.7, 11.1], "bonds_at_the_saddle": "C–H 1.65 Å", "log10_prefactor": 14.1}, {"step": "CHCHCCHCH* → CHCHCCHC* + H*", "rev-vdW-DF2": [0.1, 0.72, 6.6, 7.8, 8.6], "r²SCAN+rVV10": [0.14, 0.75, 6.3, 7.5, 8.4], "optB88-vdW": [0.15, 0.77, 6.0, 7.3, 8.2], "RPBE": [0.17, 0.8, 5.7, 7.0, 7.9], "bonds_at_the_saddle": "C–H 1.79 Å", "log10_prefactor": 14.1}, {"step": "CHCHCCHC* → CCHCCHC* + H*", "rev-vdW-DF2": [0.12, 0.75, 6.4, 7.6, 8.4], "r²SCAN+rVV10": [0.19, 0.8, 5.8, 7.1, 8.0], "optB88-vdW": [0.17, 0.81, 5.8, 7.1, 8.0], "RPBE": [0.2, 0.84, 5.4, 6.8, 7.8], "bonds_at_the_saddle": "C–H 1.80 Å", "log10_prefactor": 14.2}, {"step": "CHCHCHC* → CCHCHC* + H*", "rev-vdW-DF2": [-0.07, 0.52, 8.8, 9.6, 10.2], "r²SCAN+rVV10": [-0.01, 0.53, 8.8, 9.6, 10.2], "optB88-vdW": [-0.05, 0.57, 8.3, 9.2, 9.9], "RPBE": [-0.03, 0.59, 8.2, 9.1, 9.7], "bonds_at_the_saddle": "C–H 1.60 Å", "log10_prefactor": 14.2}, {"step": "CCHCHC* + O* → CCHCHCO*", "rev-vdW-DF2": [0.28, 1.37, -0.8, 1.7, 3.5], "r²SCAN+rVV10": [0.48, 1.5, -2.2, 0.6, 2.5], "optB88-vdW": [0.19, 1.31, -0.2, 2.2, 3.9], "RPBE": [0.02, 1.25, 0.4, 2.7, 4.3], "bonds_at_the_saddle": "C–O 1.85 Å", "log10_prefactor": 13.7}, {"step": "CCHCHCO* → CHCHC* + CO*", "rev-vdW-DF2": [-0.67, 0.52, 8.0, 8.9, 9.5], "r²SCAN+rVV10": [-0.59, 0.46, 8.5, 9.4, 10.0], "optB88-vdW": [-0.57, 0.63, 6.8, 7.9, 8.7], "RPBE": [-0.63, 0.53, 7.8, 8.7, 9.4], "bonds_at_the_saddle": "C–C 1.81 Å", "log10_prefactor": 13.4}, {"step": "CHCHC* → CCHC* + H*", "rev-vdW-DF2": [0.14, 0.79, 6.0, 7.3, 8.2], "r²SCAN+rVV10": [0.15, 0.82, 5.6, 7.0, 7.9], "optB88-vdW": [0.19, 0.84, 5.3, 6.7, 7.7], "RPBE": [0.21, 0.87, 5.0, 6.5, 7.5], "bonds_at_the_saddle": "C–H 1.79 Å", "log10_prefactor": 14.2}, {"step": "CO* + O* → CO2*", "times": "2", "rev-vdW-DF2": [1.13, 1.62, -3.8, -0.8, 1.4], "r²SCAN+rVV10": [1.22, 1.52, -2.7, 0.1, 2.1], "optB88-vdW": [1.07, 1.62, -3.7, -0.7, 1.4], "RPBE": [0.49, 1.59, -3.4, -0.5, 1.6], "bonds_at_the_saddle": "O–C 1.59 Å", "log10_prefactor": 13.5}, {"step": "CO2* → CO2(g)", "times": "2", "rev-vdW-DF2": [0.15, 0.15, 12.5, 12.6, 12.7], "r²SCAN+rVV10": [0.22, 0.22, 11.8, 12.0, 12.2], "optB88-vdW": [0.21, 0.21, 11.9, 12.1, 12.3], "RPBE": [-0.08, 0.0, 13.0, 13.1, 13.1], "log10_prefactor": 14.0}, {"step": "2 H* → H2*, with no saddle by assumption", "times": "7/2", "note": "Many starts of H2* fell apart as they relaxed on the learned potential PET-MAD, so the simulation lets it split and rejoin with no saddle, beside any path that has one. DFT didn't test that.", "reaction_energy_eV": {"rev-vdW-DF2": 0.82, "r²SCAN+rVV10": 0.85, "optB88-vdW": 0.79, "RPBE": 0.76}}, {"step": "H2* → H2(g)", "times": "7/2", "rev-vdW-DF2": [0.26, 0.26, 11.8, 12.2, 12.4], "r²SCAN+rVV10": [0.35, 0.35, 10.9, 11.4, 11.7], "optB88-vdW": [0.2, 0.2, 12.5, 12.7, 12.9], "RPBE": [0.0, 0.0, 13.0, 13.1, 13.1], "log10_prefactor": 14.4}, {"step": "Ni* → Ni(s)", "reaction_energy_eV": {"rev-vdW-DF2": -1.17, "r²SCAN+rVV10": -1.26, "optB88-vdW": -1.11, "RPBE": -1.05}}]}, {"dose": "O2", "sum": "CCHCCHC* + CCHC* + 43/4 O2(g) → 8 CO2(g) + 3/2 H2O(g) + 4 O*", "steps": [{"step": "CCHCCHC* → CCHC* + CHC*", "rev-vdW-DF2": [0.48, 1.47, -1.6, 1.1, 3.0], "r²SCAN+rVV10": [0.52, 1.54, -2.3, 0.5, 2.5], "optB88-vdW": [0.52, 1.48, -1.6, 1.1, 2.9], "RPBE": [0.51, 1.53, -2.2, 0.6, 2.6], "bonds_at_the_saddle": "C–C 2.15 Å", "log10_prefactor": 14.0}, {"step": "CCHC* → CHC* + C*", "times": "2", "rev-vdW-DF2": [0.23, 1.26, 0.3, 2.6, 4.2], "r²SCAN+rVV10": [0.21, 1.19, 1.1, 3.3, 4.8], "optB88-vdW": [0.25, 1.28, 0.1, 2.5, 4.1], "RPBE": [0.34, 1.33, -0.3, 2.1, 3.8], "bonds_at_the_saddle": "C–C 2.03 Å", "log10_prefactor": 13.8}, {"step": "O2(g) → O2*", "times": "43/4", "rev-vdW-DF2": [-1.67, 0.0, 5.2, 5.1, 5.1], "r²SCAN+rVV10": [-1.82, 0.0, 5.2, 5.1, 5.1], "optB88-vdW": [-1.73, 0.0, 5.2, 5.1, 5.1], "RPBE": [-0.91, 0.0, 5.2, 5.1, 5.1]}, {"step": "O2* → 2 O*, with no saddle by assumption", "times": "43/4", "note": "Many starts of O2* fell apart as they relaxed on the learned potential PET-MAD, so the simulation lets it split and rejoin with no saddle, beside any path that has one. DFT didn't test that.", "reaction_energy_eV": {"rev-vdW-DF2": -3.28, "r²SCAN+rVV10": -3.46, "optB88-vdW": -3.27, "RPBE": -3.09}}, {"step": "CHC* + O* → CHCO*", "times": "3", "rev-vdW-DF2": [0.09, 1.81, -5.9, -2.6, -0.2], "r²SCAN+rVV10": [0.19, 1.97, -7.6, -4.0, -1.4], "optB88-vdW": [0.12, 1.82, -6.0, -2.7, -0.3], "RPBE": [-0.1, 1.78, -5.6, -2.3, 0.0], "bonds_at_the_saddle": "C–O 1.85 Å", "log10_prefactor": 13.3}, {"step": "CHCO* → CO* + CH*", "times": "3", "rev-vdW-DF2": [-0.83, 0.31, 10.2, 10.8, 11.2], "r²SCAN+rVV10": [-0.58, 0.49, 8.3, 9.2, 9.8], "optB88-vdW": [-0.88, 0.3, 10.3, 10.9, 11.2], "RPBE": [-0.91, 0.24, 10.9, 11.4, 11.7], "bonds_at_the_saddle": "C–C 1.80 Å", "log10_prefactor": 13.5}, {"step": "CH* + O* → HCO*", "times": "3", "rev-vdW-DF2": [0.52, 1.46, -2.2, 0.5, 2.4], "r²SCAN+rVV10": [0.6, 1.5, -2.7, 0.2, 2.1], "optB88-vdW": [0.49, 1.47, -2.3, 0.4, 2.4], "RPBE": [0.38, 1.47, -2.3, 0.5, 2.4], "bonds_at_the_saddle": "C–O 1.78 Å", "log10_prefactor": 13.4}, {"step": "HCO* → CO* + H*", "times": "3", "rev-vdW-DF2": [-1.26, 0.21, 11.3, 11.7, 11.9], "r²SCAN+rVV10": [-1.22, 0.16, 11.8, 12.1, 12.2], "optB88-vdW": [-1.21, 0.25, 10.9, 11.3, 11.6], "RPBE": [-1.31, 0.22, 11.2, 11.6, 11.8], "bonds_at_the_saddle": "C–H 1.17 Å", "log10_prefactor": 13.5}, {"step": "C* + O* → CO*", "times": "2", "rev-vdW-DF2": [-1.17, 1.65, -4.0, -1.0, 1.2], "r²SCAN+rVV10": [-1.05, 1.74, -5.0, -1.8, 0.5], "optB88-vdW": [-1.19, 1.65, -4.0, -1.0, 1.2], "RPBE": [-1.51, 1.6, -3.4, -0.5, 1.6], "bonds_at_the_saddle": "C–O 1.83 Å", "log10_prefactor": 13.6}, {"step": "CO* + O* → CO2*", "times": "8", "values": "as above"}, {"step": "CO2* → CO2(g)", "times": "8", "values": "as above"}, {"step": "H* + O* → OH*", "times": "3", "rev-vdW-DF2": [0.22, 1.25, 1.0, 3.3, 4.9], "r²SCAN+rVV10": [0.03, 1.3, 0.5, 2.9, 4.5], "optB88-vdW": [0.19, 1.28, 0.8, 3.1, 4.7], "RPBE": [0.18, 1.23, 1.3, 3.5, 5.1], "bonds_at_the_saddle": "O–H 1.32 Å", "log10_prefactor": 14.3}, {"step": "2 OH* → H2O* + O*", "times": "3/2", "rev-vdW-DF2": [0.25, 0.59, 7.3, 8.3, 9.1], "r²SCAN+rVV10": [0.7, 0.83, 4.8, 6.2, 7.3], "optB88-vdW": [0.26, 0.58, 7.4, 8.4, 9.1], "RPBE": [-0.01, 0.44, 8.9, 9.6, 10.2], "bonds_at_the_saddle": "O–H 1.65 Å, H–O 1.02 Å", "log10_prefactor": 13.5}, {"step": "H2O* → H2O(g)", "times": "3/2", "rev-vdW-DF2": [0.44, 0.44, 10.6, 11.2, 11.6], "r²SCAN+rVV10": [0.59, 0.59, 9.0, 9.9, 10.5], "optB88-vdW": [0.46, 0.46, 10.4, 11.0, 11.5], "RPBE": [0.05, 0.05, 13.0, 13.1, 13.1], "log10_prefactor": 15.1}]}]}, "competing_reactions": {"fastest_steps_of_each_reactant_and_ligand": {"NiCp2*": [{"step": "NiCp2* + O* → Ni(Cp)* + cyclo[CH(O)CHCHCHCH]*", "values": "as above"}, {"step": "NiCp2* → Ni(Cp)* + (Cp)*", "note": "Its top isn't a converged saddle, but is held where a learned potential's was.", "rev-vdW-DF2": [-1.81, 0.5, 7.1, 7.9, 8.4], "r²SCAN+rVV10": [-1.78, 0.47, 7.4, 8.1, 8.7], "optB88-vdW": [-1.85, 0.55, 6.5, 7.4, 8.0], "RPBE": [-1.52, 0.67, 5.3, 6.4, 7.2], "log10_prefactor": 12.2}, {"step": "NiCp2* → Ni(cyclo[CCHCHCHCH])(Cp)* + H*", "rev-vdW-DF2": [-1.88, 0.82, 5.7, 7.0, 7.9], "r²SCAN+rVV10": [-1.97, 0.91, 4.8, 6.2, 7.3], "optB88-vdW": [-1.82, 0.93, 4.6, 6.1, 7.1], "RPBE": [-1.21, 1.05, 3.4, 5.0, 6.2], "bonds_at_the_saddle": "C–H 1.69 Å", "log10_prefactor": 14.2}, {"step": "NiCp2* → NiCp2(g)", "rev-vdW-DF2": [1.74, 1.74, -1.2, 2.0, 4.2], "r²SCAN+rVV10": [1.64, 1.64, 0.0, 2.9, 4.9], "optB88-vdW": [1.64, 1.64, -0.1, 2.9, 4.9], "RPBE": [-0.05, 0.0, 13.0, 13.1, 13.1], "log10_prefactor": 17.3}], "O2*": [{"step": "O2* → 2 O*", "rev-vdW-DF2": [-3.28, 0.04, 12.4, 12.4, 12.5], "r²SCAN+rVV10": [-3.46, 0.01, 12.7, 12.7, 12.7], "optB88-vdW": [-3.27, 0.04, 12.3, 12.4, 12.4], "RPBE": [-3.09, 0.07, 12.0, 12.1, 12.2], "bonds_at_the_saddle": "O–O 1.51 Å", "log10_prefactor": 12.7}, {"step": "O2* → O2(g)", "rev-vdW-DF2": [1.67, 1.67, -0.8, 2.2, 4.2], "r²SCAN+rVV10": [1.82, 1.82, -2.5, 0.8, 3.1], "optB88-vdW": [1.73, 1.73, -1.4, 1.7, 3.8], "RPBE": [0.91, 0.91, 7.3, 8.9, 10.0], "log10_prefactor": 16.9}], "NH3*": [{"step": "NH3* → NH3(g)", "rev-vdW-DF2": [0.98, 0.98, 5.8, 7.3, 8.4], "r²SCAN+rVV10": [1.05, 1.05, 5.0, 6.7, 7.9], "optB88-vdW": [0.99, 0.99, 5.7, 7.3, 8.4], "RPBE": [0.47, 0.47, 11.1, 11.8, 12.2], "log10_prefactor": 15.9}, {"step": "NH3* + N* → NH2* + NH*", "rev-vdW-DF2": [-0.27, 0.93, 3.7, 5.1, 6.2], "r²SCAN+rVV10": [-0.42, 0.9, 4.0, 5.3, 6.3], "optB88-vdW": [-0.25, 0.94, 3.6, 5.1, 6.1], "RPBE": [-0.13, 0.98, 3.1, 4.7, 5.7], "bonds_at_the_saddle": "N–H 1.16 Å, N–H 1.55 Å", "log10_prefactor": 13.3}, {"step": "NH3* + O* → NH2* + OH*", "rev-vdW-DF2": [0.24, 1.02, 3.0, 4.7, 5.9], "r²SCAN+rVV10": [-0.02, 0.79, 5.3, 6.7, 7.6], "optB88-vdW": [0.25, 1.0, 3.1, 4.8, 6.1], "RPBE": [0.4, 1.07, 2.4, 4.3, 5.6], "bonds_at_the_saddle": "N–H 2.39 Å, H–O 0.98 Å", "log10_prefactor": 13.6}, {"step": "NH3* → NH2* + H*", "rev-vdW-DF2": [0.02, 1.26, 0.5, 2.5, 4.0], "r²SCAN+rVV10": [-0.06, 1.28, 0.3, 2.4, 3.9], "optB88-vdW": [0.07, 1.32, -0.2, 2.0, 3.5], "RPBE": [0.22, 1.45, -1.5, 0.9, 2.6], "bonds_at_the_saddle": "N–H 1.50 Å", "log10_prefactor": 13.6}], "(Cp)*": [{"step": "(Cp)* → CHCHCHCHCH*", "values": "as above"}, {"step": "(Cp)* → cyclo[CCHCHCHCH]* + H*", "rev-vdW-DF2": [0.67, 1.19, 2.2, 4.2, 5.6], "r²SCAN+rVV10": [0.68, 1.25, 1.6, 3.7, 5.1], "optB88-vdW": [0.72, 1.24, 1.6, 3.7, 5.2], "RPBE": [0.74, 1.28, 1.2, 3.4, 4.9], "bonds_at_the_saddle": "C–H 1.89 Å", "log10_prefactor": 14.7}, {"step": "(Cp)* + O* → cyclo[CCHCHCHCH]* + OH*", "rev-vdW-DF2": [0.9, 1.54, -1.9, 0.7, 2.5], "r²SCAN+rVV10": [0.72, 1.34, 0.2, 2.5, 4.0], "optB88-vdW": [0.9, 1.58, -2.4, 0.3, 2.2], "RPBE": [0.92, 1.59, -2.5, 0.2, 2.2], "bonds_at_the_saddle": "C–H 1.52 Å, H–O 1.18 Å", "log10_prefactor": 14.2}]}, "the_precursor_alone": {"about": "One dose and purge of the precursor on the clean face at 400 °C, in rev-vdW-DF2's simulation.", "gases_given_off_less_taken_up_per_nm2": {"H2(g)": 4.8, "NiCp2(g)": -1.7, "C2H2(g)": 0.012}, "left_on_each_nm2": {"CCHCHC*": 1.9, "CCHCCHC*": 0.88, "CCHC*": 0.85, "CHCCHC*": 0.72}, "one_of_its_routes": "NiCp2(g) → Ni(s) + 2 CCHCCHC* + 3 H2(g)", "steps": [{"step": "NiCp2(g) → NiCp2*", "values": "as above"}, {"step": "NiCp2* → Ni(Cp)* + (Cp)*", "values": "as above"}, {"step": "Ni(Cp)* → Ni* + (Cp)*", "values": "as above"}, {"step": "(Cp)* → CHCHCHCHCH*", "times": "2", "values": "as above"}, {"step": "CHCHCHCHCH* → CHCHCCHCH* + H*", "times": "2", "values": "as above"}, {"step": "CHCHCCHCH* → CHCHCCHC* + H*", "times": "2", "values": "as above"}, {"step": "CHCHCCHC* → CCHCCHC* + H*", "times": "2", "values": "as above"}, {"step": "2 H* → H2*, with no saddle by assumption", "times": "3", "values": "as above"}, {"step": "H2* → H2(g)", "times": "3", "values": "as above"}, {"step": "Ni* → Ni(s)", "values": "as above"}]}, "by_thermodynamics": {"about": "Each reactant's most favourable overall reaction by itself or with the film, whatever its rate, among the calculated solids and this network's gases, by rev-vdW-DF2's free energy at 300 °C.", "NiCp2": {"reaction": "NiCp2(g) → Ni(s) + 15/2 C(s) + 5/2 CH4(g)", "electronic energy, and free energy at 200, 300 and 400 °C with each gas at 1 bar, in eV": {"rev-vdW-DF2": [-5.53, -6.18, -6.31, -6.42], "r²SCAN+rVV10": [-5.37, -6.02, -6.15, -6.26], "optB88-vdW": [-5.64, -6.3, -6.43, -6.54], "RPBE": [-4.35, -5.0, -5.13, -5.24]}, "agreement": "The functionals agree on the sign at 300 °C, where they differ by up to 1.30 eV, or 22% of its mean size."}, "O2": {"reaction": "2 Ni(s) + O2(g) → 2 NiO(s)", "electronic energy, and free energy at 200, 300 and 400 °C with each gas at 1 bar, in eV": {"rev-vdW-DF2": [-2.99, -2.14, -1.96, -1.79], "r²SCAN+rVV10": [-5.02, -4.16, -3.99, -3.82], "optB88-vdW": [-3.4, -2.54, -2.37, -2.2], "RPBE": [-2.08, -1.22, -1.05, -0.88]}, "agreement": "The functionals agree on the sign at 300 °C, where they differ by up to 2.94 eV, or 126% of its mean size."}, "NH3": {"reaction": "NH3(g) → 3/2 H2(g) + 1/2 N2(g)", "electronic energy, and free energy at 200, 300 and 400 °C with each gas at 1 bar, in eV": {"rev-vdW-DF2": [0.84, -0.01, -0.12, -0.24], "r²SCAN+rVV10": [0.99, 0.14, 0.03, -0.09], "optB88-vdW": [0.77, -0.08, -0.19, -0.31], "RPBE": [0.8, -0.05, -0.16, -0.28]}, "agreement": "The functionals disagree on the sign at 300 °C, where they differ by up to 0.22 eV, or 176% of its mean size."}}, "decomposition_in_the_gas": {"method": "Single points in Gaussian bases in our DFT code, on PBE0-D3(BJ) structures, for the single steps that a search with the learned potential OrbMol-v2 found likeliest. Saddles have transition-state theory's rates, and bonds that break without one a ceiling, from rejoining at every collision. The rates are for 10 Pa of the vapour in 100 Pa of N2, and are forward ones alone, so less is lost where the products rejoin. Surfaces, chains and routes of several steps aren't counted, and can be far faster. Against 5 measured rates of silanes' and aluminium alkyls' eliminations at high pressure, the rates were off by a mean factor of 18.1 in ωB97M-V, 19.8 in PBE0-D3(BJ) and 86.0 in r²SCAN-D4. As free-energy barriers, in ωB97M-V, 8 differences between them of over 0.2 eV (0.68 on average) were 29% off, and 100% had the right sign. So ωB97M-V missed our pass mark (tenfold, with differences under 50% off and 85% right in sign). No transition metal's rate was checked, nor the slowing at low pressure. These rates aren't in the simulation.", "NiCp2": {"fastest_at_400_°C": "NiCp2 → NiCp + Cp", "doubts": ["Some of these results are doubtful; see the notes after them."], "log10 of a ceiling on the calculated channels' forward rate per second at 200, 300 and 400 °C": {"ωB97M-V": [-16.3, -10.0, -5.5], "PBE0-D3(BJ)": [-17.3, -10.8, -6.2], "r²SCAN-D4": [-20.6, -13.5, -8.5], "ωB97M(2)": [-19.8, -12.8, -7.9], "CCSD(T)": [-20.6, -13.5, -8.5]}, "notes_on_the_results": {"doubts": ["ωB97M-V's energy of NiCp2 → NiCp + Cp is 38 kJ/mol below CCSD(T)'s 390 (both electronic), so the main value is unsure."]}}, "O2": {"fastest_at_400_°C": "O2 → 2 O", "log10 of a ceiling on the calculated channels' forward rate per second at 200, 300 and 400 °C": {"ωB97M-V": [-48.3, -38.7, -32.0], "PBE0-D3(BJ)": [-49.1, -39.4, -32.5], "r²SCAN-D4": [-51.4, -41.2, -34.1], "ωB97M(2)": [-47.9, -38.4, -31.7], "CCSD(T)": [-45.8, -36.6, -30.2]}}, "NH3": {"fastest_at_400_°C": "NH3 → NH2 + H", "log10 of a ceiling on the calculated channels' forward rate per second at 200, 300 and 400 °C": {"ωB97M-V": [-38.2, -29.6, -23.6], "PBE0-D3(BJ)": [-36.8, -28.6, -22.7], "r²SCAN-D4": [-36.3, -28.1, -22.3], "ωB97M(2)": [-38.4, -29.8, -23.8], "CCSD(T)": [-37.9, -29.4, -23.5]}}}}, "simulated_growth": {"about": "Simulated every 25 °C. Growth is the metal's atoms a nm² in the last cycle, and counts from 0.15. It's unlimited, as in chemical vapour deposition, if it's over 30 or if a dose of the precursor by itself still deposits over a quarter as much after 200 to 1,900 s of it, on the shared steps, which lack any traps or routes that this cycle's add. That deposit may then still be changing, by tenfold or more. What one reactant deposits otherwise is named at about that share, and etching is a net loss of the metal. Such rates assume an endless supply of gas. Self-limited growth needn't be saturated, since the cycle may clear the residues that stop a reactant by itself. A window is where growth is self-limited, the metal's share of the deposit is within 9 at.% of the film's, the precursor doesn't go on depositing with its residues, and no foreign solid is named. One is named only if it's favoured at the end of every dose (in unlimited growth, of the precursor's), among the elements and the incomplete set of compounds, nearly all binary, that were calculated. The face also has to hold over one atom a nm² of each of its foreign elements, even if only in whole ligands, so a solid may be favoured within a window too. Of several, the one that gains most for each of its atoms is named, though another may be more stable. Where the cycles swing, and no solid passes that test in all of them, one that passes it in over half of them is named. All four functionals put every checked deposition from a halide, a carbonyl or RuO4 too far uphill, by about half of its enthalpy's mean size, so a lack of growth, or etching, may be false even where they agree.", "doubt": "With no Hubbard U, rev-vdW-DF2 forms NiO from its elements with a static energy of -1.50 eV, 40% less in size than r²SCAN+rVV10's -2.51, so it may miss an oxide. The precursor's carbon has no sink in the model's main runs, so any that stays shuts the face, and limits the growth by assumption. A lack of deposition by the precursor alone, or a window's upper end, is therefore no sign that it's stable. In the other limit, if its carbon can also become graphite with no barrier, which may be too easy, the precursor alone first goes on depositing at 275 °C in rev-vdW-DF2. Only bare C atoms and chains become graphite, so any other fragments can jam the face, and delay that by over 100 K. NiO leaves as fast as its vapour pressure in the model allows at 550 to 650 °C in RPBE. That rate is an upper bound, and the pressure can be several powers of ten off, so any etching, onset or end of growth there is unsure. At 225 °C in optB88-vdW the cycles don't settle, but swing, and their mean is given. Such swings need the model's uniform layer, and may not be real. Near or below the simulated amounts of O*, DFT's layers rebuild the face or react, so their saturation is unsure, and a real face may go on reacting.", "rev-vdW-DF2": {"outcomes": {"50 to 75 °C": "self-limited growth", "100 to 200 °C": "no growth of Ni, with solid C favoured", "225 to 650 °C": "self-limited growth"}, "°C": [100, 150, 200, 250, 300, 350, 400], "Ni in a cycle": [0, 0, 0, 2.1, 2.1, 2.2, 2.3], "Ni from the precursor alone, with no sink for its carbon": [0, 0, 0, 0, 0, 0, 0], "Ni from the precursor alone, if its residues can form solids, and its carbon graphite, with no barrier": [0, 0, 0, 0, 2.0, 6.4, 100], "C left in broken ligands by its first dose": [15, 16, 16, 17, 17, 17, 17]}, "r²SCAN+rVV10": {"outcomes": {"50 to 75 °C": "no growth of Ni, with solid NiO favoured", "125 to 175 °C": "no growth of Ni, with solid NiO favoured", "200 to 225 °C": "self-limited growth, with solid C favoured", "250 to 650 °C": "self-limited growth"}, "°C": [100, 150, 200, 250, 300, 350, 400], "Ni in a cycle": [0, 0.44, 1.7, 1.7, 1.7, 1.7], "Ni from the precursor alone, with no sink for its carbon": [0.0055, 0, 0, 0, 0, 0, 0], "Ni from the precursor alone, if its residues can form solids, and its carbon graphite, with no barrier": [0.0056, 0, 0, 1.1, 3.1, 33, 460], "still_changing_in_the_last_cycle": "100 °C", "earlier_cycles_that_did_grow_where_the_last_doesn't,_if_ten_or_more": {"125 °C": 13, "150 °C": 10}, "C left in broken ligands by its first dose": [13, 16, 17, 17, 17, 17, 17], "at_75_°C_where_the_cycles_give_no_growth": {"left_on_each_nm2": {"O*": 13, "NiO(Cp)*": 2.3, "CCHC*": 0.51}, "most_limiting_step": "The face is still slowly filling with C, of which the doses remove less than they bring."}}, "optB88-vdW": {"outcomes": {"50 °C": "self-limited growth, with solid C favoured", "75 °C": "self-limited growth", "100 °C": "self-limited growth, with solid C favoured", "125 to 200 °C": "no growth of Ni, with solid C favoured", "225 °C": "self-limited growth, with solid C favoured", "250 to 650 °C": "self-limited growth"}, "°C": [100, 150, 200, 250, 300, 350, 400], "Ni in a cycle": [1.9, 0, 0.0056, 2.1, 2.0, 2.1, 2.1], "Ni from the precursor alone, with no sink for its carbon": [0, 0, 0, 0, 0, 0, 0], "Ni from the precursor alone, if its residues can form solids, and its carbon graphite, with no barrier": [0, 0, 0, 0, 1.9, 6.5, 92], "where_the_layer_swings_from_cycle_to_cycle_so_that_the_last_ones'_mean_is_given": "225 °C", "C left in broken ligands by its first dose": [14, 16, 16, 16, 16, 17, 17]}, "RPBE": {"outcomes": {"50 to 200 °C": "no growth of Ni, with solid NiO favoured", "225 to 575 °C": "no growth of Ni", "600 to 650 °C": "etching"}, "°C": [100, 150, 200, 250, 300, 350, 400], "Ni in a cycle": [0, 0, 0, 0, 0, 0, 0], "Ni from the precursor alone, with no sink for its carbon": [0, 0, 0, 0, 0, 0, 0], "Ni from the precursor alone, if its residues can form solids, and its carbon graphite, with no barrier": [0, 0, 0, 0, 0, 0, 0], "C left in broken ligands by its first dose": [0, 0, 0, 0, 0, 0, 0], "at_400_°C_where_the_cycles_give_no_growth": {"left_on_each_nm2": {"O*": 5.2}, "most_limiting_step": "NiCp2* + O* → Ni(Cp)* + cyclo[CH(O)CHCHCHCH]*, in the dose and purge of NiCp2. Its barrier on the bare face is 0.30 eV. Made ten times faster both ways, it raises the growth a few cycles later from 0.0015 to 0.015, the most of 47 tried that pile up no residue. Over the last 20 of 200 more cycles the mean growth is 0.015 with that haste, and 0.0015 without."}}, "rev-vdW-DF2, if every adsorbate crowds every other": {"50 °C": "no growth of Ni, with solid NiO favoured", "75 to 275 °C": "no growth of Ni, with solid C favoured", "300 to 350 °C": "self-limited growth, with solid C favoured", "375 to 650 °C": "self-limited growth"}}, "one_simulated_cycle": {"about": "Cycle 3 of rev-vdW-DF2's simulation at 300 °C, on each nm². Only the largest amounts are given.", "doses": [{"dose": "NiCp2", "gases_given_off_less_taken_up": {"H2(g)": 6.4, "CO(g)": 2.9, "NiCp2(g)": -2.1, "CO2(g)": 1.1, "H2O(g)": 0.18, "CpH(g)": 0.085}, "left_after_its_purge": {"O*": 4.0, "CHCCHC*": 2.2, "CCHCCHC*": 1.1, "CCHC*": 0.74}}, {"dose": "O2", "gases_given_off_less_taken_up": {"O2(g)": -21, "CO2(g)": 16, "H2O(g)": 3.6, "H2(g)": 0.036}, "left_after_its_purge": {"O*": 9.5}}, {"dose": "NH3", "gases_given_off_less_taken_up": {"H2O(g)": 0.014, "NH3(g)": -0.0092}, "left_after_its_purge": {"O*": 9.4}}]}, "simulated_window_up_to_400_°C": {"rev-vdW-DF2": "50 to 75 and 225 to 400 °C", "r²SCAN+rVV10": "250 to 400 °C", "optB88-vdW": "75 and 250 to 400 °C", "RPBE": "none", "agreement": "The functionals disagree on whether there is one.", "rev-vdW-DF2, if every adsorbate crowds every other": "375 to 400 °C", "what the precursor's own deposition leaves of each window if its carbon can also become graphite with no barrier": {"rev-vdW-DF2": "50 to 75 and 225 to 250 °C", "r²SCAN+rVV10": "none", "optB88-vdW": "75 and 250 °C"}, "caveat": "Within rev-vdW-DF2's window, a long dose of the precursor by itself favours solid C. It might go on decomposing on that solid, which the model can't show, so a real window may end far lower.", "solids_within_a_cycle": "At 300 °C rev-vdW-DF2 favours solid C after NiCp2, by 0.99 eV an atom; and NiO after O2, by 0.41 eV an atom; and NiO after NH3, by 0.06 eV an atom. The model keeps such atoms on top, for another dose to remove, so a real film may be less pure, or that solid.", "self-limited growth, without the window's other conditions": {"rev-vdW-DF2": "50 to 75 and 225 to 400 °C", "r²SCAN+rVV10": "100 and 200 to 400 °C", "optB88-vdW": "50 to 100 and 225 to 400 °C", "RPBE": "none"}}}